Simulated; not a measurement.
{"formula": "Sr2ScMoO6", "space_group": "P-1", "property": "electric field gradients and quadrupole couplings", "method": {"name": "r²SCAN+U (U = 2.7 eV on Mo)", "program": "dft", "known_error": "In our tests on 74 crystals, none a known magnet or with a U, 83 quadrupole couplings lay typically 10% from the measured ones, but small ones can be far off, and in four salts with nearly degenerate d orbitals Fe's Mössbauer splittings were mostly 1.6 to 3 times too large."}, "notes": ["The gradients are for atoms at rest. Vzz is the tensor's principal value of largest size. A coupling is the size of eQVzz/h, for the isotope's tabulated quadrupole moment Q (Stone, IAEA, INDC(NDS)-0833, 2021). A site's number counts its element's sites in the structure's order.", "The gradients are those of the magnetic state, whose order, uneven filling of the orbitals or slight distortion can give a site a gradient or an asymmetry that the structure's symmetry forbids. Where it makes a site's atoms differ, the largest is given. An NQR line leaves out the hyperfine field of that order, which would split it.", "The remaining notes are on the crystal's structure and ground state.", "The gap in r²SCAN+U may be too narrow, but a U on Mo or W can also open a gap in a crystal that is really a metal.", "r²SCAN+U can choose the wrong magnetic order, or give one to a crystal that really has none.", "A U can give moments to a compound with one d electron that really has none, as it does the metal SrVO₃, and VO₂, whose ions really pair.", "With a U, an order of the d orbitals can distort a crystal far more than it really does."], "caution": "Some of these results are doubtful; see the notes after them.", "values": {"sites": {"Sr": {"Vzz_1e21_V_per_m2": -2.56, "asymmetry": 0.48, "isotope": "87Sr", "quadrupole_coupling_size_MHz": 18.9, "highest_NQR_line_MHz": 3.09}, "Sc": {"Vzz_1e21_V_per_m2": 1.75, "asymmetry": 0.43, "Vzz_axis": "towards a neighbouring O", "isotope": "45Sc", "quadrupole_coupling_size_MHz": 9.34, "highest_NQR_line_MHz": 1.96}, "Mo": {"Vzz_1e21_V_per_m2": 6.91, "asymmetry": 0.19, "isotope": "95Mo", "quadrupole_coupling_size_MHz": 3.68, "highest_NQR_line_MHz": 1.09}, "O1": {"Vzz_1e21_V_per_m2": -2.62, "asymmetry": 0.89, "isotope": "17O", "quadrupole_coupling_size_MHz": 1.62, "highest_NQR_line_MHz": 0.436}, "O2": {"Vzz_1e21_V_per_m2": -2.61, "asymmetry": 0.78, "isotope": "17O", "quadrupole_coupling_size_MHz": 1.62, "highest_NQR_line_MHz": 0.443}, "O3": {"Vzz_1e21_V_per_m2": -0.58, "asymmetry": 0.89, "isotope": "17O", "quadrupole_coupling_size_MHz": 0.358, "highest_NQR_line_MHz": 0.097}}}, "structure": {"cell": {"a": 5.636, "b": 5.644, "c": 5.658, "alpha": 119.3, "beta": 118.97, "gamma": 91.26}, "sites": [["Sr", "2i", 0.2431, 0.7513, 0.4932], ["Sc", "1a", 0, 0, 0], ["Mo", "1e", 0.5, 0.5, 0], ["O", "2i", 0.2139, 0.7048, 0.9982], ["O", "2i", 0.2278, 0.2248, 0.509], ["O", "2i", 0.3254, 0.2499, 0.0494]], "relaxed_in": "r²SCAN+U (U = 2.7 eV on Mo)", "starting_structure": "a calculated one from the Open Quantum Materials Database"}, "ground_state": {"method": "r²SCAN+U", "program": "dft", "energy_above_hull_meV_per_atom": 0, "magnetic_order": "antiferromagnetic"}, "notes_on_the_results": {"notes": ["Where the asymmetry is near 1, Vzz's sign and axis say little.", "The remaining notes are on the crystal's structure and ground state.", "The crystal's relaxation began in space group Fm-3m with 10 atoms in the primitive cell, and didn't keep that symmetry.", "The electrons with a U may settle in several states, and this is the lowest that a search found in this cell."]}, "run_times": {"this_property": ["r²SCAN+U single point with electric field gradients (20 atoms, 192 k-points, spin-polarised): 2.0 min on 16 vCPUs (Intel Xeon)."]}}